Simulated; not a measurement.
{"formula": "Sc2PdPt2Zn", "space_group": "Ibam", "property": "Bader charges", "method": {"name": "r²SCAN, with Bader's analysis of the density", "program": "our DFT code", "known_error": "In our tests on over 100 crystals, our DFT code's and VASP's mean charges of an element differed by 0.01 e in the median, and by about 0.3 e at most, in perchlorates, where our DFT code's match a calculation with all the electrons."}, "notes": ["A Bader charge is not an oxidation state: in a salt it's usually smaller, and in an alloy it also counts how the atoms share the space.", "Our own script averages the atoms' charges, and gives any maximum of the density on a bond between two like atoms of a non-metal or metalloid to those atoms.", "Electrons between the atoms, as in an electride, count as an atom's unless the density has a maximum there.", "The values leave out spin–orbit coupling."], "values": {"mean_charges_e": {"Sc": 1.69, "Pd": -0.45, "Pt": -1.63, "Zn": 0.33}, "mean_basin_volumes_Å3": {"Sc": 10.7, "Pd": 18.0, "Pt": 26.1, "Zn": 12.7}}, "structure": {"cell": {"a": 5.387, "b": 14.137, "c": 5.47}, "sites": [["Sc", "8j", 0.2167, 0.1746, 0], ["Pd", "4a", 0, 0, 0.25], ["Pt", "8j", 0.2148, 0.3648, 0], ["Zn", "4b", 0.5, 0, 0.25]], "relaxed_in": "r²SCAN", "starting_structure": "a calculated one from the Alexandria database"}, "ground_state": {"method": "r²SCAN", "program": "our DFT code", "energy_above_hull_meV_per_atom": 82, "magnetic_order": "none"}, "run_times": {"this_property": ["Our DFT code, r²SCAN single point with Bader charges (12 atoms, 480 k-points): 11 s on 16 vCPUs (AMD EPYC)."]}}